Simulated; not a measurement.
{"formula": "BaMnGe", "space_group": "P4/nmm", "property": "relaxed structure and formation energy", "method": {"name": "r²SCAN", "program": "dft", "known_error": "On magnetic metals in our tests, it missed measured formation enthalpies by 0.08 eV per atom and volumes by 2% on average. Its competing phases and elements may have used one too. Put on one zero, their energies agreed within 0.13 meV per atom in nine of ten, but about one magnetic run in fifty ended in another state."}, "notes": ["The hull is built from a list of measured and predicted phases of these elements, in the same method. Most of those were relaxed by a learned potential and then loosely by DFT, which in a few left the potential's cell as it was.", "In our tests the cohesive energies of 22 transition metals missed by 0.4 eV per atom on average, and a compound carries its elements' errors in proportion.", "The formation energy is relative to bcc Ba, antiferromagnetic δ-Mn (lower in r²SCAN than its usual form) and diamond Ge.", "r²SCAN can give a metal moments that are too large, or that the real one lacks, and can choose the wrong order.", "r²SCAN's large moments on Mn made several metals' volumes over 5% too large in our tests."], "caution": "Some of these results are doubtful; see the notes after them.", "structure": {"origin_choice": 2, "cell": {"a": 4.498, "c": 7.985}, "sites": [["Ba", "2c", 0.25, 0.25, 0.3258], ["Mn", "2a", 0.75, 0.25, 0], ["Ge", "2c", 0.25, 0.25, 0.817]], "relaxed_in": "r²SCAN", "before_relaxation": {"source": "a measured one from the Crystallography Open Database", "space_group": "P4/nmm", "origin_choice": 2, "cell": {"a": 4.5, "c": 7.92}, "sites": [["Ba", "2c", 0.25, 0.25, 0.332], ["Mn", "2a", 0.75, 0.25, 0], ["Ge", "2c", 0.25, 0.25, 0.8095]]}}, "values": {"formation_energy_eV_per_atom": -0.539, "energy_above_hull_meV_per_atom": 0, "cohesive_energy_eV_per_atom": 3.59, "band_gap_eV": 0.0, "states_at_fermi_level_per_eV_per_atom": 0.1, "unenhanced_sommerfeld_coefficient_mJ_per_K2_per_mol_of_atoms": 0.24, "density_g_per_cm3": 5.45, "volume_Å3_per_atom": 26.93, "magnetic_order": "antiferromagnetic", "kind_of_order_is_decided_in_this_method": true, "net_moment_μB_per_formula_unit": 0.0, "dimensions_of_bonding": 3, "is_polar": false, "nearest_neighbours_Å": {"Mn–Ge": 2.68, "Ba–Ge": 3.38}, "neighbours": {"Ba": "6 Ge (4 at 3.38, 1 at 3.92 and 1 at 4.06 Å), 4 Mn at 3.44 Å and 4 Ba at 4.23 Å", "Mn": "4 Ge at 2.68 Å, 4 Mn at 3.18 Å and 4 Ba at 3.44 Å", "Ge": "4 Mn at 2.68 Å and 5 Ba (4 at 3.38 and 1 at 3.92 Å) [1 more Ba at 4.06 Å]"}, "lowest_mixture_of_other_formulas": [{"formula": "BaMn2Ge2", "space_group": "I4/mmm", "share_of_atoms": 0.556, "formation_energy_eV_per_atom": -0.492, "structure_is_from": "the Materials Project"}, {"formula": "Ba2Ge", "space_group": "Pnma", "share_of_atoms": 0.333, "formation_energy_eV_per_atom": -0.64, "structure_is_from": "the Materials Project"}, {"formula": "Mn", "share_of_atoms": 0.111}], "energy_above_that_mixture_meV_per_atom": -52}, "measured": ["Measured at an unlisted temperature: a = 4.500 Å and c = 7.920 Å (Zeitschrift für Kristallographie 171, 23, 1985; COD 9008362). The relaxed volume is 0.7% larger. In the measured cell, the relaxed fractional coordinates put every atom within 0.06 Å of its measured place.", "The measured ordered moment of its Mn atoms is 3.7 μB, by neutron diffraction (quoted by Klosek et al., arXiv:cond-mat/0411436, 2004). The order that was measured isn't listed here, so this moment says nothing for or against the calculated order.", "An ordered moment that is measured by neutrons includes the orbital part, and in an antiferromagnet is lowered by zero-point fluctuations of the spins, while a calculated one is the spin within a sphere.", "Measured: volume 26.93 Å³/atom (diffraction)."], "notes_on_the_results": {"notes": ["DFT reaches this structure both by itself and after a learned potential has taken the relaxation's first steps. No distortion of lower symmetry was looked for, except any that an order of spins or orbitals brings, so the crystal may be unstable against one.", "The states at the Fermi level are averaged over about 0.1 eV. Its bands overlap so little that this average may be what gives it most of them, so they and the Sommerfeld coefficient are only rough.", "Learned potentials relaxed some other structures of this formula and put them higher, and DFT didn't calculate them. The nearest is in space group Pnma, and is estimated to lie about 135 meV per atom higher.", "The relaxed crystal is itself among the listed phases, one from the Materials Project, and the Materials Project or the COD lists a sample in its space group.", "It has no gap, as the valence and conduction bands overlap, by at least 0.05 eV."]}, "run_times": {"relaxation_and_ground_state": ["r²SCAN single point, 20 runs (spin-polarised): from 8 s (6 atoms, 75 k-points) to 26 s (6 atoms, 512 k-points) on 4 vCPUs (AMD EPYC), summing to 5.1 min.", "r²SCAN single point, 16 runs (spin-polarised): from 7 s (12 atoms, 147 k-points, light settings) to 28 s (24 atoms, 128 k-points) on 16 vCPUs (AMD EPYC), summing to 3.0 min.", "r²SCAN relaxation, 10 runs (spin-polarised): from 6 s (6 atoms, 216 k-points, 5 steps) to 61 s (24 atoms, 81 k-points, 10 steps) on 16 vCPUs (AMD EPYC), summing to 3.0 min.", "r²SCAN relaxation (6 atoms, 100 k-points, spin-polarised, 4 steps): 14 s on 4 vCPUs (AMD EPYC).", "r²SCAN single point with band energies, 3 runs (12 atoms, 256 k-points, spin-polarised): from 9 s (bands at 16 k-points) to 32 s (bands at 259 k-points) on 16 vCPUs (AMD EPYC), summing to 58 s.", "Together these used 2.2 vCPU-hours."]}}